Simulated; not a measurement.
{"formula": "NaAgCa2Br6", "space_group": "R3", "property": "electric field gradients and quadrupole couplings", "method": {"name": "r²SCAN+rVV10", "program": "dft", "known_error": "In our tests on 74 crystals, 83 quadrupole couplings of various elements lay typically 10% from the measured ones, and within 25% four times in five, though small ones can be far off."}, "notes": ["The gradients are for atoms at rest. Vzz is the tensor's principal value of largest size. A coupling is the size of eQVzz/h, for the isotope's tabulated quadrupole moment Q (Stone, IAEA, INDC(NDS)-0833, 2021). A site's number counts its element's sites in the structure's order.", "The remaining notes are on the crystal's structure and ground state.", "r²SCAN+rVV10 puts Cu's and Ag's filled d levels too high, so such a compound's gap is typically 1 to 2 eV too narrow, and can close."], "values": {"sites": {"Na": {"Vzz_1e21_V_per_m2": 0.125, "asymmetry": 0.0, "isotope": "23Na", "quadrupole_coupling_size_MHz": 0.315, "highest_NQR_line_MHz": 0.158}, "Ag": {"Vzz_1e21_V_per_m2": 0.95, "asymmetry": 0.0}, "Ca1": {"Vzz_1e21_V_per_m2": 0.14, "asymmetry": 0.0, "isotope": "43Ca", "quadrupole_coupling_size_MHz": 0.138, "highest_NQR_line_MHz": 0.03}, "Ca2": {"Vzz_1e21_V_per_m2": 0.008, "asymmetry": 0.0, "isotope": "43Ca", "quadrupole_coupling_size_MHz": 0.0076, "highest_NQR_line_MHz": 0.0016}, "Br1": {"Vzz_1e21_V_per_m2": -9.95, "asymmetry": 0.57, "Vzz_axis": "at 88° to its shortest bond (to Ag)", "isotope": "79Br", "quadrupole_coupling_size_MHz": 74.3, "highest_NQR_line_MHz": 39.1}, "Br2": {"Vzz_1e21_V_per_m2": -7.22, "asymmetry": 0.55, "Vzz_axis": "at 66° to its shortest bond (to Na)", "isotope": "79Br", "quadrupole_coupling_size_MHz": 53.9, "highest_NQR_line_MHz": 28.3}}}, "structure": {"cell": {"a": 7.212, "c": 19.768}, "sites": [["Na", "3a", 0, 0, 0], ["Ag", "3a", 0, 0, 0.4996], ["Ca", "3a", 0, 0, 0.1919], ["Ca", "3a", 0, 0, 0.6912], ["Br", "9b", 0.0193, 0.3516, 0.7657], ["Br", "9b", 0.0245, 0.6713, 0.2649]], "relaxed_in": "r²SCAN+rVV10", "starting_structure": "a calculated one from the Alexandria database"}, "ground_state": {"method": "r²SCAN+rVV10", "program": "dft", "energy_above_hull_meV_per_atom": 20, "magnetic_order": "none"}, "notes_on_the_results": {"notes": ["By Löwdin's projections, Br1's p orbital along the axis of Vzz holds 1.91 electrons, and the two across it 1.83 each on average; Br2's p orbital along the axis of Vzz holds 1.89 electrons, and the two across it 1.84 each on average. These counts move charge from anions to cations, so they compare only between sites with like neighbours, and to about 0.03 electron. In our tests an imbalance of under 0.2 electron followed the gradient poorly."]}, "run_times": {"this_property": ["r²SCAN+rVV10 single point with electric field gradients (10 atoms, 5×5×5 k-mesh): 50 s on 4 vCPUs (Intel Xeon).", "r²SCAN+rVV10 single point (10 atoms, 5×5×5 k-mesh): 61 s on 4 vCPUs (Intel Xeon).", "Together these used 7.4 vCPU-minutes."]}}